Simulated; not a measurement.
{"formula": "K2SnO2", "space_group": "P2_12_12_1", "property": "Seebeck coefficient against doping and temperature", "of": {"carriers": "holes"}, "method": {"name": "Boltzmann equation at a constant relaxation time, on r²SCAN's bands with spin–orbit coupling", "program": "The DFT code and BoltzTraP2 26.3.1", "known_error": "In our only tests with gaps over 1 eV in r²SCAN, on three oxides and TiCoSb, whose gaps reach 2.2 eV, it fell short of all 14 measured coefficients, typically by a third. Our checks add no k-points between the lines that a note describes, so a value can occasionally be off by several times what they show, above all where many bands cross near an edge, as in a supercell."}, "notes": ["Each mass is that of one parabolic band with as many holes and the same conductivity or Seebeck coefficient.", "The values without an axis are for grains of all orientations side by side.", "While one sign of carrier conducts, the coefficient depends on how the relaxation time changes with energy, and not on its length. The second set of values has scattering in proportion to the density of states, which in doped crystals missed measurements by more, nearly always falling short, and sometimes had the wrong sign.", "The highest power factor is sought among the dopings of 10¹⁷ to 10²¹ per cm³ that give the coefficient the carriers' own sign, and leave the Fermi level within 0.5 eV of the gap.", "Doping only moves the Fermi level in the static crystal's bands, which is crude at 10²¹ per cm³. Phonon drag and polarons are left out, and whether the crystal can be so doped or so heated isn't calculated.", "The remaining notes are on the crystal's structure and ground state.", "The gap in r²SCAN is typically 20 to 30% too narrow, by our tests."], "values": {"net_doping_per_cm3": [1e+18, 1e+19, 1e+20, 1e+21], "seebeck_coefficient_microvolt_per_K": {"300 K": [583, 385, 197, 62], "600 K": [677, 479, 284, 112], "900 K": [728, 530, 333, 146]}, "seebeck_coefficient_with_scattering_by_density_of_states_microvolt_per_K": {"300 K": [528, 331, 144, 9], "600 K": [613, 415, 220, 50], "900 K": [668, 470, 273, 93]}, "seebeck_coefficient_by_axis_microvolt_per_K": {"a": {"300 K": [589, 392, 204, 82], "600 K": [700, 502, 308, 143], "900 K": [757, 558, 362, 176]}, "b": {"300 K": [574, 377, 188, 43], "600 K": [655, 457, 261, 79], "900 K": [698, 499, 302, 109]}, "c": {"300 K": [586, 389, 200, null], "600 K": [674, 476, 280, 102], "900 K": [720, 521, 324, 135]}}, "conductivity_over_relaxation_time_1e18_per_ohm_m_s": {"300 K": [0.013, 0.13, 1.2, 8.7], "600 K": [0.0097, 0.096, 0.94, 7.2], "900 K": [0.0073, 0.073, 0.72, 5.9]}, "conductivity_over_relaxation_time_by_axis_1e18_per_ohm_m_s": {"a": {"300 K": [0.012, 0.12, 1.1, 9.6], "600 K": [0.01, 0.1, 1.0, 8.8], "900 K": [0.0087, 0.087, 0.86, 7.9]}, "b": {"300 K": [0.014, 0.14, 1.3, 8.2], "600 K": [0.0098, 0.098, 0.93, 6.1], "900 K": [0.0066, 0.066, 0.63, 4.5]}, "c": {"300 K": [0.012, 0.12, 1.1, null], "600 K": [0.0091, 0.09, 0.88, 6.6], "900 K": [0.0067, 0.067, 0.65, 5.2]}}, "fermi_level_below_the_valence_band_top_eV": {"300 K": [-0.11, -0.05, 0.02, 0.14], "600 K": [-0.29, -0.17, -0.04, 0.12], "900 K": [-0.49, -0.31, -0.13, 0.08]}, "conductivity_mass_in_electron_masses": {"300 K": [2.2, 2.3, 2.3, 3.2], "600 K": [2.9, 2.9, 3.0, 3.9], "900 K": [3.8, 3.8, 3.9, 4.8]}, "seebeck_mass_in_electron_masses": {"300 K": [2.0, 2.0, 2.0, 2.1], "600 K": [2.1, 2.1, 2.1, 2.1], "900 K": [2.0, 2.0, 2.0, 2.0]}, "highest_power_factor_over_relaxation_time_1e10_W_per_m_K2_s": {"300 K": 5.0, "600 K": 10, "900 K": 13}, "doping_at_that_power_factor_per_cm3": {"300 K": 2e+20, "600 K": 4e+20, "900 K": 6e+20}, "seebeck_coefficient_at_that_power_factor_microvolt_per_K": {"300 K": 147, "600 K": 167, "900 K": 182}, "gap_of_these_bands_eV": 2.67}, "structure": {"cell": {"a": 5.574, "b": 7.226, "c": 10.799}, "sites": [["K", "4a", -0.0007, 0.1367, 0.2372], ["K", "4a", 0.0068, 0.1129, 0.9176], ["Sn", "4a", 0.0092, 0.608, 0.94], ["O", "4a", 0.0132, 0.4091, 0.0694], ["O", "4a", 0.1308, 0.3159, 0.4487]], "relaxed_in": "r²SCAN", "starting_structure": "a calculated one from the Materials Cloud three-dimensional crystals database, as copied in the data set Massive Atomic Diversity"}, "ground_state": {"method": "r²SCAN", "program": "dft", "energy_above_hull_meV_per_atom": 0, "magnetic_order": "none"}, "notes_on_the_results": {"notes": ["The bands have a gap of 2.67 eV, against a gap of 2.67 eV without spin–orbit coupling.", "Within 0.3 eV of their top, the valence bands have maxima at Γ (one valley), at the zone-boundary point k = (0, 0, 0.5) (one valley, in one spin–orbit branch, 0.13 eV lower) and at the zone-boundary point k = (0, 0.5, 0) (one valley, 0.20 eV lower). Here k is in the reciprocal axes of the conventional cell. Valleys with a barrier of under 15 meV between them count as one. Where the coupling parts the spins, a valley that is named for a point may lie beside it. Where two bands cross, the interpolation can make the crossing look like a valley.", "The sums count the calculated bands' states within 1.2 eV of the band edges, with BoltzTraP2's limit on the Fermi function's argument (fd._FD_XMAX) set to 60. For the second set, our script finds the mean squared velocity at each energy in bins of 0.005 meV, on up to eight randomly shifted k-meshes.", "BoltzTraP2 interpolated the bands from 203 k-points that symmetry leaves distinct, and misses further points near the edges by about 1 meV. The crystal's lattice planes lie up to 10.8 Å apart, so each k-point near a band edge was put on a line of 12 across the zone, at right angles to those planes. As a check, the sums were repeated with lines of half as many, and with a Fourier series that is smoother from one line to the next, each time with other random shifts. That changes the given tables of Seebeck coefficients and conductivities by 5% or less, with a coefficient's size taken as at least 86 μV/K and at most 500. Any that it changes by over 5%, or doesn't give, is null, as is an axis's coefficient wherever its conductivity is. So is any mass or power factor that rests on one, or itself changes by over 10%, or whose best doping isn't settled."]}, "run_times": {"this_property": ["r²SCAN+SOC single point with band energies, 2 runs (20 atoms, 24 k-points): 41 s (bands at 26 k-points) and 1.7 min (bands at 64 k-points) on 16 vCPUs.", "r²SCAN+SOC single point with band energies (20 atoms, 24 k-points, bands at 143 k-points): 7.3 min on 16 vCPUs (Intel Xeon).", "BoltzTraP2, band interpolation and Boltzmann transport, 3 runs (20 atoms, 24 bands): from 18 s (108 irreducible k-points) to 21 s (203 irreducible k-points) on 4 vCPUs (AMD EPYC), summing to 58 s.", "BoltzTraP2, band interpolation and search for valleys (20 atoms, 24 bands, 66 irreducible k-points): 2 s on 4 vCPUs (AMD EPYC).", "Together these used 2.6 vCPU-hours."]}}